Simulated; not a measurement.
{"formula": "Nd7MnBr12", "space_group": "R-3", "property": "magnetic ground state among collinear orders", "method": {"name": "r²SCAN+rVV10", "program": "our DFT code", "known_error": "On insulators without a U in our tests, it told rightly whether a magnet has a net moment or is an antiferromagnet in 124 of 135, missed measured ordered moments by 0.4 μB on average, and gave an order to 9 of 22 that really have none. Its competing phases and elements may have used any of our builds. Put on one zero, their energies agreed within 0.13 meV per atom in nine of ten, but about one magnetic run in fifty ended in another state."}, "notes": ["The moments are spins alone, and a site's is that within a sphere whose radius is about 0.4 of its atom's shortest bond.", "A label such as Nd2 counts that element's sites, in the structure's order.", "Nd is calculated as trivalent, with its 4f electrons held in the core, so their moment and levels are left out. Its PAW file is pslibrary's, regenerated with an added f projector that was set by agreement with VASP.", "Nd is really divalent in salts such as its diiodide, but is held trivalent here. So this crystal may really lie above a mixture that holds Nd²⁺.", "Without a U, the gap in r²SCAN+rVV10 of a compound with moments on an open d shell can be several times too narrow."], "caution": "Some of these results are doubtful; see the notes after them.", "values": {"magnetic_order_without_4f_moments": "antiferromagnetic", "kind_of_order_is_decided_in_this_method": false, "net_moment_without_4f_moments_μB_per_formula_unit": 0.0, "site_moments_without_4f_moments_μB": {"Nd2": [0.06, -0.06], "Mn": [3.23, -3.23]}, "list_of_orders": [{"order": "the ground state's order (spins opposed in all of the Mn–Mn pairs at 9.32 Å)", "energy_meV_per_magnetic_atom": -12.0}, {"order": "spins opposed in 2/3 of the Mn–Mn pairs at 9.32 Å", "energy_meV_per_magnetic_atom": -8.3}, {"order": "spins opposed in 1/3 of the Mn–Mn pairs at 9.32 Å", "energy_meV_per_magnetic_atom": -4.3}, {"order": "parallel spins", "energy_meV_per_magnetic_atom": 0}]}, "structure": {"cell": {"a": 15.002, "c": 10.356}, "sites": [["Nd", "3a", 0, 0, 0], ["Nd", "18f", 0.0463, 0.1696, 0.3478], ["Mn", "3b", 0, 0, 0.5], ["Br", "18f", 0.02, 0.5883, 0.1634], ["Br", "18f", 0.0495, 0.1806, 0.843]], "relaxed_in": "r²SCAN+rVV10", "starting_structure": "a calculated one from the Alexandria database"}, "ground_state": {"method": "r²SCAN+rVV10", "program": "our DFT code", "energy_above_hull_meV_per_atom": 36}, "notes_on_the_results": {"notes": ["Its opposed spins lie so far apart that its lead over parallel ones probably comes from another filling of the orbitals, and not from their coupling, so the kind of order isn't decided.", "By their coarse meshes of k-points, the list's energies can be several meV off.", "Spins are opposed in all of the Mn–Mn pairs at 9.32 Å and in all at 10.36 Å. The spins form alternating (001) layers, 3.5 Å apart. With its spins parallel, the net moment is 2.00 μB per formula unit, which counts the spin outside the spheres too.", "This is the lowest state found from six collinear starts. The list's distances and energies, per Mn, are from rougher runs with fewer k-points, on the structure relaxed from parallel spins. With the full k-points, and relaxed only where that promised a gain, this state lies 10.5 meV per Mn below parallel spins. Relaxing this order promised next to no gain, so its structure is the one to which the parallel start relaxed."]}}